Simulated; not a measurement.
{"material": "Pnma Co₂Si(101) on P-6m2 InSe(0001)", "family": "metals on semiconductors and insulators", "design": {"substrate": "InSe P-6m2", "film": "Co2Si", "fit": 1}, "method": "One abrupt interface between two stoichiometric slabs in vacuum, at 0 K, with the film strained to the substrate. Indices are on the axes of each space group's standard setting. Each crystal was relaxed beforehand in r²SCAN+rVV10 in VASP. The learned potential PET-MAD ranked its faces and endings, and with D3 chose the arrangement, and but for magnetic metals and some other magnets set the film's thinning and inner displacements and each slab's far face, which DFT holds as they are. r²SCAN+rVV10 in our DFT code (PAW, 480 eV, dipole correction) relaxed up to 6 Å on each side of the interface, and the same atoms of each slab alone, for up to three pairs of endings. The values are those of the pair with the highest work of separation less the cost of its two cuts, which is the potential's less what the bare slabs gain in DFT. Band edges are those of the unstrained bulk crystals in HSE06, plus any spin–orbit shift from r²SCAN in VASP, lined up by the atoms' potentials in each slab's middle, and followed to the interface along any field there.", "check_against_measurements": {"summary": "The barriers were compared with published measurements on 249 pairs, whatever face was measured and with a pair's two barriers related by its measured gap, and were 0.45 eV off for electrons and 0.53 for holes (root mean square), with the largest misses on wide gaps. Their differences between two substrates under one metal beat predicting none, though for electrons only narrowly without the gaps of over 5 eV, but those between two metals on one substrate didn't: they were 0.44 eV off against 0.38, though 70% of those measured at 0.2 eV or more had the right sign. The works were compared with those of 62 pairs, mostly from liquid drops on ceramics or glass and then raised by 28% (the median by which the solid metals' calculated surface energies exceed their liquids' measured surface tensions), and were 0.76 J/m² too high on average, most of all on nitrides, SiC and diamond, and their differences were worse than predicting none (1.04 against 0.54 J/m²). The dipole is unchecked. Where two metals' barriers were calculated to differ by 0.65 eV or more, the measured difference was typically a third of that, so a ranking of metals is the calculation's, and may not hold in real contacts. The 25 electron barriers that were calculated at 0.6 eV or less, with 1.5 eV or more for holes, were 0.5 eV too low on average. About a fifth of the library was added after this comparison: most of its magnets, ordered alloys and semimetals, every crystal of over 24 atoms, and those with Pr, Nd or a noble gas. Eleven electron barriers with those metals, seven of them Cr's, were then 0.77 eV off, or 0.43 without Cr on BN, which was 2.2 eV too low. Three more were stopped unfinished.", "properties": {"electron barrier": {"bar": "missed, with an error in a change of substrate of 0.63 eV, against a bar of 0.40 and 1.31 for predicting no change", "least_change_taken_as_resolved": "0.65 eV"}, "hole barrier": {"bar": "missed, with an error in a change of substrate of 0.80 eV, against a bar of 0.40 and 1.71 for predicting no change", "least_change_taken_as_resolved": "0.8 eV"}}, "failed": {"a barrier's change between two metals on one substrate": "an error of 0.44 eV, against a bar of 0.40 and 0.38 for predicting no change", "work of separation": "an error in a change of 1.04 J/m², against a bar of 0.45 and 0.54 for predicting no change"}}, "known_limit": "Against measurements of liquid metals on crystals with a gap, this method's works of separation did worse than predicting no change. They are those of ideal, clean faces, and can be many times the measured ones, above all on diamond, SiC and nitrides.", "warnings": ["Co₂Si is taken to have no magnetic order, and so has no spin here, whether or not r²SCAN would give it a moment.", "Nothing tests how far the two crystals would react in time, or whether this interface could be grown. Other faces, endings or oxygen contents can give very different values."], "caution": "Some of these results are doubtful; see the notes after them.", "substrate": {"formula": "InSe", "space_group": "P-6m2", "lattice_lengths_A": [4.026, 4.026, 16.891], "face": "(0001)", "cells_in_the_ending": 1, "outer_planes_before_relaxing": "Se, In at 1.3 Å", "on_the_relaxed_bare_face": "each element's outermost atom lies at a depth of 0.0 Å for Se and 1.3 Å for In", "hse06_gap_eV": 1.1, "r2scan_rvv10_gap_without_spin_orbit_coupling_eV": 0.79, "spin_orbit_coupling_included": true, "bare_ionisation_energy_eV": 5.66, "bare_electron_affinity_eV": 4.56}, "film": {"formula": "Co2Si", "space_group": "Pnma", "lattice_lengths_A": [4.798, 3.659, 6.982], "face": "(101)", "cells_in_the_ending": 1, "outer_planes_before_relaxing": "Si, Co at 0.3 Å, Co₂Si at 0.7 Å, Co at 1.2 Å", "on_the_relaxed_bare_face": "each element's outermost atom lies at a depth of 0.0 Å for Si and 0.3 Å for Co", "note": "The lattice lengths are the unstrained crystal's, and the bare levels the strained film's.", "bare_work_function_eV": 5.04}, "fit": "2 cells of Co₂Si(101) on 4 of InSe(0001), with [010] along [1-100], in 56.1 Å² and 136 atoms; the film is strained by −4.7% and −5.0% in the plane and +4.9% along its normal", "values": {"electron_barrier_eV": 0.52, "hole_barrier_eV": 0.58, "work_of_separation_J_per_m2": 1.03, "shortest_distance_across_A": 2.22, "interface_dipole_eV": -0.04}, "standard_errors": {}, "definitions": {"electron_barrier_eV": "The substrate's conduction edge less the Fermi level.", "hole_barrier_eV": "The Fermi level less the substrate's valence edge.", "work_of_separation_J_per_m2": "The energy to part the interface into two relaxed slabs, with the film still strained.", "shortest_distance_across_A": "The shortest distance between an atom of the substrate and one of the film.", "interface_dipole_eV": "How far joining raises the film's levels against the substrate's, from where a common vacuum level puts them."}, "search": ["the learned potential PET-MAD, with D3's dispersion, relaxed 30 placings of 3 pairs of endings, and has a work of separation of 1.20 J/m² for this one", "InSe ends, before relaxing and in one cell of its face, in Se, In at 1.3 Å", "Co₂Si ends, before relaxing and in one cell of its face, in Si, Co at 0.3 Å, Co₂Si at 0.7 Å, Co at 1.2 Å"], "other_endings": ["in the same DFT with Co₂Si ending in Co, Co₂Si at 0.5 Å, Co at 0.9 Å, Si at 1.2 Å, which ranks 0.13 J/m² behind: electron barrier 0.33 eV, hole barrier 0.77 eV, dipole +0.09 eV and work of separation 1.09 J/m², with a bare work function of 4.98 eV for Co₂Si and Co–Se nearest across (its joined cell's furthest atom, of Se, moved 0.82 Å)", "in the same DFT with Co₂Si ending in Co₂Si, Co at 0.5 Å, Si at 0.8 Å, Si at 1.6 Å, which ranks 0.38 J/m² behind: electron barrier 0.19 eV, hole barrier 0.91 eV, dipole −0.06 eV and work of separation 0.93 J/m², with a bare work function of 4.69 eV for Co₂Si and Co–Se nearest across (its joined cell's furthest atom, of Se, moved 0.69 Å; less sure, for charge in r²SCAN's own bands)"], "bonding": "shortest distance across 2.22 Å (Co–Se, the film's atom first); contacts within 1.17 times their covalent radii and 0.7 Å of both atoms' shortest: Co–Se 10.7 per nm² at 2.22–2.41 Å", "structure": {"cell_A": [[0.0, 6.973, 0.0], [-8.052, 0.0, 0.0], [0.0, 0.0, 57.6]], "symbols": "Se In In Se Se In In Se Se In In Se Se In In Se Se In In Se Se In In Se Se In In Se Se In In Se Se In In Se Se In In Se Se In In Se Se In In Se Se In In Se Se In In Se Se In In Se Se In In Se Si Co Co Co Si Co Co Si Co Co Co Si Si Co Co Co Si Co Co Si Co Co Co Si Si Co Co Co Si Co Co Si Co Co Co Si Si Co Co Co Si Co Co Si Co Co Co Si Si Co Co Co Si Co Co Si Co Co Co Si Si Co Co Co Si Co Co Si Co Co Co Si", "substrate_atoms": 64, "positions_from_the_learned_potential_A": [[-4.02, 0.01, 6.79], [-4.02, 2.33, 8.06], [-4.03, 2.32, 10.85], [-4.03, 0.0, 12.12], [-2.01, 1.16, 15.24], [-4.03, 0.0, 16.51], [-4.03, 0.0, 19.29], [-2.01, 1.16, 20.56], [-4.03, 0.0, 23.68], [-4.03, 2.32, 24.95], [-4.03, 2.32, 27.74], [-4.03, 0.0, 29.01], [-2.01, 1.16, 32.13], [-4.03, 6.97, 33.49], [-3.71, 6.65, 36.4], [-1.68, 1.35, 37.21], [-6.03, 3.49, 6.79], [-6.03, 5.82, 8.06], [-6.04, 5.81, 10.85], [-6.04, 3.49, 12.12], [-4.03, 4.65, 15.24], [-6.04, 3.49, 16.51], [-6.04, 3.49, 19.29], [-4.03, 4.65, 20.56], [-6.04, 3.49, 23.68], [-6.04, 5.81, 24.95], [-6.04, 5.81, 27.74], [-6.04, 3.49, 29.01], [-4.03, 4.65, 32.13], [-6.03, 3.49, 33.36], [-6.23, 3.41, 36.19], [-5.02, 4.59, 38.32], [-8.05, 0.01, 6.79], [-8.05, 2.33, 8.06], [0.0, 2.32, 10.85], [0.0, 0.0, 12.12], [-6.04, 1.16, 15.24], [0.0, 0.0, 16.51], [0.0, 0.0, 19.29], [-6.04, 1.16, 20.56], [0.0, 0.0, 23.68], [0.0, 2.32, 24.95], [0.0, 2.32, 27.74], [0.0, 0.0, 29.01], [-6.04, 1.16, 32.13], [-8.05, 0.0, 33.34], [-7.76, 6.94, 36.09], [-5.81, 1.1, 37.51], [-2.01, 3.49, 6.79], [-2.01, 5.82, 8.06], [-2.01, 5.81, 10.85], [-2.01, 3.49, 12.12], [0.0, 4.65, 15.24], [-2.01, 3.49, 16.51], [-2.01, 3.49, 19.29], [0.0, 4.65, 20.56], [-2.01, 3.49, 23.68], [-2.01, 5.81, 24.95], [-2.01, 5.81, 27.74], [-2.01, 3.49, 29.01], [0.0, 4.65, 32.13], [-2.02, 3.47, 33.42], [-2.69, 3.84, 36.12], [-0.37, 4.64, 37.23], [-5.07, 4.66, 50.81], [-6.64, 6.41, 50.51], [-2.88, 4.66, 50.07], [-1.24, 6.41, 50.12], [-7.99, 4.66, 50.17], [-4.49, 6.41, 49.55], [-6.12, 4.66, 48.75], [-2.59, 6.4, 48.34], [-1.28, 4.66, 48.24], [-7.68, 6.41, 48.31], [-3.84, 4.66, 47.85], [-5.49, 6.4, 47.47], [-7.59, 4.66, 46.78], [-1.16, 6.4, 46.44], [-5.41, 4.66, 46.02], [-3.7, 6.4, 46.05], [-2.42, 4.66, 45.91], [-7.0, 6.41, 45.48], [-0.52, 4.66, 44.68], [-5.12, 6.41, 44.25], [-3.84, 4.66, 44.13], [-2.13, 6.41, 44.15], [-6.37, 4.66, 43.72], [-7.99, 6.43, 43.39], [-2.06, 4.66, 42.75], [-3.75, 6.44, 42.33], [-7.94, 4.66, 41.92], [-6.25, 6.4, 41.9], [-4.95, 4.66, 41.76], [-1.46, 6.42, 41.48], [-2.99, 4.67, 40.75], [-7.7, 6.44, 40.11], [-6.45, 4.67, 40.06], [-4.6, 6.3, 39.95], [-0.91, 4.66, 39.49], [-2.44, 6.39, 39.44], [-5.07, 1.18, 50.81], [-6.64, 2.92, 50.51], [-2.88, 1.17, 50.07], [-1.24, 2.92, 50.12], [-7.99, 1.18, 50.17], [-4.49, 2.92, 49.55], [-6.12, 1.18, 48.75], [-2.59, 2.92, 48.34], [-1.28, 1.17, 48.24], [-7.68, 2.92, 48.31], [-3.84, 1.17, 47.85], [-5.49, 2.92, 47.47], [-7.59, 1.18, 46.78], [-1.16, 2.92, 46.44], [-5.41, 1.17, 46.02], [-3.7, 2.92, 46.05], [-2.42, 1.17, 45.91], [-7.0, 2.92, 45.48], [-0.51, 1.17, 44.71], [-5.12, 2.91, 44.25], [-3.83, 1.18, 44.14], [-2.13, 2.91, 44.16], [-6.37, 1.18, 43.68], [-7.99, 2.9, 43.39], [-2.04, 1.18, 42.72], [-3.74, 2.88, 42.33], [-7.89, 1.18, 41.79], [-6.25, 2.93, 41.91], [-5.03, 1.17, 41.53], [-1.45, 2.91, 41.48], [-3.05, 1.17, 40.68], [-7.68, 2.88, 40.1], [-6.4, 1.16, 39.73], [-4.62, 3.02, 39.99], [-0.99, 1.19, 39.48], [-2.47, 2.95, 39.47]], "relaxed_positions_A": [[-4.02, 0.01, 6.79], [-4.02, 2.33, 8.06], [-4.03, 2.32, 10.85], [-4.03, 0.0, 12.12], [-2.01, 1.16, 15.24], [-4.03, 0.0, 16.51], [-4.03, 0.0, 19.29], [-2.01, 1.16, 20.56], [-4.03, 0.0, 23.68], [-4.03, 2.32, 24.95], [-4.03, 2.32, 27.74], [-4.03, 0.0, 29.01], [-2.01, 1.16, 32.13], [-4.02, 6.98, 33.5], [-3.66, 6.61, 36.39], [-1.66, 1.36, 37.2], [-6.03, 3.49, 6.79], [-6.03, 5.82, 8.06], [-6.04, 5.81, 10.85], [-6.04, 3.49, 12.12], [-4.03, 4.65, 15.24], [-6.04, 3.49, 16.51], [-6.04, 3.49, 19.29], [-4.03, 4.65, 20.56], [-6.04, 3.49, 23.68], [-6.04, 5.81, 24.95], [-6.04, 5.81, 27.74], [-6.04, 3.49, 29.01], [-4.03, 4.65, 32.13], [-6.03, 3.5, 33.34], [-6.11, 3.45, 36.16], [-5.07, 4.61, 38.4], [-8.05, 0.01, 6.79], [-8.05, 2.33, 8.06], [0.0, 2.32, 10.85], [0.0, 0.0, 12.12], [-6.04, 1.16, 15.24], [0.0, 0.0, 16.51], [0.0, 0.0, 19.29], [-6.04, 1.16, 20.56], [0.0, 0.0, 23.68], [0.0, 2.32, 24.95], [0.0, 2.32, 27.74], [0.0, 0.0, 29.01], [-6.04, 1.16, 32.13], [-8.05, 0.0, 33.32], [-7.77, 6.95, 36.07], [-5.78, 1.09, 37.46], [-2.01, 3.49, 6.79], [-2.01, 5.82, 8.06], [-2.01, 5.81, 10.85], [-2.01, 3.49, 12.12], [0.0, 4.65, 15.24], [-2.01, 3.49, 16.51], [-2.01, 3.49, 19.29], [0.0, 4.65, 20.56], [-2.01, 3.49, 23.68], [-2.01, 5.81, 24.95], [-2.01, 5.81, 27.74], [-2.01, 3.49, 29.01], [0.0, 4.65, 32.13], [-2.01, 3.46, 33.41], [-2.61, 3.84, 36.12], [-0.29, 4.62, 37.24], [-5.13, 4.68, 50.88], [-6.7, 6.42, 50.58], [-2.94, 4.68, 50.14], [-1.3, 6.42, 50.2], [-8.05, 4.68, 50.24], [-4.55, 6.42, 49.62], [-6.18, 4.68, 48.83], [-2.65, 6.42, 48.41], [-1.34, 4.68, 48.31], [-7.74, 6.42, 48.38], [-3.9, 4.68, 47.92], [-5.55, 6.42, 47.54], [-7.65, 4.68, 46.85], [-1.22, 6.42, 46.51], [-5.47, 4.68, 46.09], [-3.77, 6.42, 46.12], [-2.48, 4.68, 45.98], [-7.06, 6.42, 45.56], [-0.56, 4.68, 44.74], [-5.17, 6.43, 44.31], [-3.88, 4.68, 44.18], [-2.16, 6.44, 44.22], [-6.42, 4.69, 43.79], [-8.04, 6.45, 43.42], [-2.09, 4.66, 42.81], [-3.79, 6.48, 42.37], [-7.97, 4.67, 41.94], [-6.28, 6.42, 41.99], [-4.97, 4.69, 41.79], [-1.51, 6.43, 41.56], [-3.0, 4.68, 40.8], [-7.81, 6.44, 40.13], [-6.47, 4.73, 40.11], [-4.58, 6.32, 39.95], [-0.92, 4.59, 39.52], [-2.39, 6.39, 39.47], [-5.13, 1.19, 50.88], [-6.7, 2.94, 50.58], [-2.94, 1.19, 50.14], [-1.3, 2.94, 50.2], [-8.05, 1.19, 50.24], [-4.55, 2.94, 49.62], [-6.18, 1.19, 48.83], [-2.65, 2.94, 48.41], [-1.34, 1.19, 48.31], [-7.74, 2.94, 48.38], [-3.9, 1.19, 47.92], [-5.55, 2.94, 47.54], [-7.65, 1.19, 46.85], [-1.22, 2.94, 46.51], [-5.47, 1.19, 46.09], [-3.77, 2.94, 46.12], [-2.48, 1.19, 45.98], [-7.06, 2.94, 45.56], [-0.56, 1.19, 44.8], [-5.17, 2.93, 44.31], [-3.87, 1.19, 44.2], [-2.16, 2.92, 44.23], [-6.44, 1.19, 43.75], [-8.05, 2.9, 43.42], [-2.05, 1.21, 42.78], [-3.76, 2.88, 42.38], [-7.89, 1.19, 41.76], [-6.25, 2.95, 42.04], [-5.1, 1.19, 41.48], [-1.47, 2.92, 41.47], [-3.07, 1.18, 40.73], [-7.56, 2.86, 40.12], [-6.41, 1.05, 39.65], [-4.67, 3.03, 40.02], [-1.03, 1.26, 39.51], [-2.55, 2.96, 39.48]], "largest_force_eV_per_A": 0.033}, "notes_on_the_results": {"warnings": ["The joined cell has rearranged, moving an atom of Se in InSe by 1.4 Å, and another search could end elsewhere.", "Co₂Si relaxed to a volume 6% under that of the measured structure from which it started."]}, "run_times": ["structure search with the learned potential PET-MAD and D3 (136 atoms): 178 s on 16 vCPUs (AMD EPYC).", "r²SCAN+rVV10 potentials and edges of a bulk crystal in our DFT code (8 atoms): 7 s on 16 vCPUs (AMD EPYC).", "HSE06 band edges of a bulk crystal in our DFT code (8 atoms): 10 s on 16 vCPUs (AMD EPYC).", "r²SCAN+rVV10 relaxation of a slab in our DFT code, 7 runs (64 to 136 atoms): 35 to 538 s each on 16 vCPUs (Intel Xeon).", "r²SCAN+rVV10 single point of a slab in our DFT code, 3 runs (136 atoms): 281 to 470 s each on 60 vCPUs (Intel Xeon).", "r²SCAN+rVV10 single point of a slab in our DFT code, 4 runs (64 to 72 atoms): 101 to 146 s each on 16 vCPUs (Intel Xeon)."]}